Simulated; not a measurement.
{"formula": "SrAu4Te", "space_group": "F-43m", "property": "Mössbauer parameters", "of": {"nucleus": "197Au"}, "method": {"name": "r²SCAN", "program": "dft", "known_error": "Those of linear gold(I) were 11 to 38% too small, and those of square-planar gold(III) up to 1.9 mm/s off, most of all where the measured one is near zero."}, "notes": ["Spin–orbit coupling is left out, which can move the gradients at and beside Au and Te. In our tests it moved some heavy elements' by next to nothing, and Bi's in Bi₂Se₃ by over half."], "caution": "The crystal's structure or ground state is in some doubt; see the notes after the results.", "values": {"sites": {"Au": {"isomer_shift_mm_per_s": null, "quadrupole_splitting_mm_per_s": -2.93, "Vzz_1e21_V_per_m2": -27.6, "asymmetry": 0, "Vzz_axis": "along ⟨111⟩"}}}, "structure": {"cell": {"a": 8.078}, "sites": [["Sr", "4a", 0, 0, 0], ["Au", "16e", 0.6251, 0.6251, 0.6251], ["Te", "4c", 0.25, 0.25, 0.25]], "relaxed_in": "r²SCAN", "starting_structure": "a calculated one from the Alexandria database"}, "ground_state": {"method": "r²SCAN", "program": "dft", "energy_above_hull_meV_per_atom": 170, "magnetic_order": "none"}, "notes_on_the_results": {"notes": ["The parameters are for atoms at rest. Velocities are for the γ ray of 77.3 keV. The splitting has the sign of eQVzz, for the ground level's tabulated quadrupole moment Q of +547 mb (Stone, IAEA, INDC(NDS)-0833, 2021).", "At Au the isomer shift comes out as +1.11 mm/s.", "By Löwdin's projections in the DFT code, Au's d orbitals hold 9.74 electrons, and dxy + dx²−y² − (dxz + dyz)/2 − dz² is +0.03, with z along the axis of Vzz. These counts move charge from anions to cations, so they compare only between sites with like neighbours, and to about 0.03 electron. A positive imbalance makes Vzz more positive, but uneven p orbitals, which aren't counted, often outweigh it.", "The isomer shift is against a source in Pt, from the density at the nucleus by a straight line that is fitted to the measured shifts of 12 sites. It misses those by nearly a fifth of their range, so the shift isn't given as a value.", "The remaining notes are on the crystal's structure and ground state.", "The ground state's bands, in r²SCAN, touch or overlap only slightly, and that functional can close a real gap."]}, "run_times": {"this_property": ["r²SCAN single point with electric field gradients (6 atoms, 15×15×15 k-mesh): 35 s on 4 vCPUs (Intel Xeon).", "r²SCAN single point with electric field gradients on a coarser k-mesh as a check (6 atoms, 11×11×11 k-mesh): 26 s on 4 vCPUs (Intel Xeon).", "r²SCAN single point (6 atoms, 9×9×9 k-mesh): 13 s on 4 vCPUs (AMD EPYC).", "Together these used 4.9 vCPU-minutes."]}}